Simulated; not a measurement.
{"formula": "BaGaAlTe4", "space_group": "P4/nbm", "property": "point defect", "of": {"defect": "Ce on Ba's site"}, "method": {"name": "r²SCAN+rVV10 supercell at one k-point, searched from several starting structures in PBEsol, corrected for its size, and set against HSE06's band edges", "program": "VASP 6.6.1, with our DFT code for the band edges and the permittivity, and pydefect 0.10.1 for the correction", "known_error": "Levels of a 4f shell weren't checked against measurement, but in r²SCAN Eu's lay 1.1 and 2.9 eV nearer the valence band, in two crystals, than an empirical model of spectra puts them; formation energies were 0.5 eV off for Schottky and Frenkel pairs, nearly all in halides, and a like calculation of neutral oxygen vacancies was 0.8 eV off."}, "notes": ["Charges from +2 to −4 were calculated, in a supercell of 56 atoms whose images lie 13.4 Å apart. There, at one mean-value k-point, away from Γ, VASP relaxed 27 defect structures with PBEsol, and then, with r²SCAN+rVV10, the best at each charge that the defect held. A relaxation stops, often at its first step in the second functional, once it is predicted to gain under 4 meV more in the first or 8 meV in the second, and that gain is counted. One that runs out of steps may have up to 50 meV left. The size correction (after Kumagai and Oba) uses a static permittivity of 9.3 to 11.8 by axis.", "Only the nearest neighbours are listed, so longer bonds may be left out.", "The remaining notes are on the crystal's structure and ground state.", "The gap in r²SCAN+rVV10 is typically 20 to 30% too narrow, by our tests.", "With spin–orbit coupling a gap in r²SCAN+rVV10 is usually too narrow, so it needn't be nearer the real one than the gap without."], "caution": "Some of these results are doubtful; see the notes after them.", "values": {"stable_charges": null, "transition_levels": null, "formation_energy_with_fermi_level_at_valence_band_top_eV": null, "formation_energy_with_fermi_level_in_mid_gap_eV": null}, "structure": {"origin_choice": 2, "cell": {"a": 8.511, "c": 6.724}, "sites": [["Ba", "2a", 0.25, 0.25, 0], ["Ga", "2c", 0.75, 0.25, 0], ["Al", "2d", 0.75, 0.25, 0.5], ["Te", "8m", 0.0812, 0.9188, 0.2525]], "relaxed_in": "r²SCAN+rVV10", "starting_structure": "a calculated one, made by putting other elements into a structure from the Materials Project or the Crystallography Open Database and relaxing it with the learned potential PET-OMat"}, "ground_state": {"method": "r²SCAN+rVV10", "program": "our DFT code", "energy_above_hull_meV_per_atom": 0, "magnetic_order": "none"}, "notes_on_the_results": {"notes": ["The band edges are HSE06's, by our DFT code, 1.7 eV apart. Aligned by the mean electrostatic potential, HSE06's valence-band top lies 0.20 eV below r²SCAN+rVV10's, and its conduction-band bottom 0.17 eV above r²SCAN+rVV10's, whose gap is 1.29 eV with the supercell's settings. These values leave out spin–orbit coupling, which narrows the ground state's gap by 0.25 eV. Unless it is said below, a deep level stays put while those edges move, so its depth changes by that edge's shift.", "The defect's levels aren't settled, since at a charge of 0, −1 and −2 a run didn't finish or didn't settle.", "The study goes on without counting those runs of the defect, so none of the numbers below is settled. That leaves no calculated state at a charge of 0 and −1, though one there may be stable. It may lie far lower, so any formation energy below may be far too high, and any charge beyond those that were calculated is a guess. As the Fermi level rises through the gap, the defect's charge goes from +1 to 0. (+1/0) isn't settled: at a charge of 0, a state that holds its electron may be missing. It isn't known whether the defect can turn negative.", "At a charge of +1, with one unpaired electron and 95% of the atoms' spin on one Ce, it has 8 Te at 3.44 Å and 4 Ga at 4.21 Å, where Ba had 8 Te at 3.59 Å and 4 Ga at 4.26 Å.", "Formation energy, not settled: 0.22 eV with the Fermi level in mid-gap (−0.61 eV at the valence-band top and 1.02 eV or less at the conduction-band bottom), under the conditions of growth that favour the defect most, with chemical potentials, counted from the elements at 0 K, of −4.05 eV for Ce and −4.36 eV for Ba, in equilibrium with solid BaAl₂Te₄ from the Materials Project, solid Ce₁₀Te₁₉ from the Materials Project, solid Ga₇Te₁₀ from the Materials Project and solid GaTe from the Materials Project. Where the energy is below zero, the defect would form until it had moved the Fermi level.", "At a charge of 0, −1 and −2 at least one starting structure didn't settle, or rearranged the whole cell, and is left out. Where Ce has a partly filled d or f shell, its levels are less sure, since r²SCAN misplaces such a shell. Spin–orbit coupling is left out, though it is strong in the f shell of Ce."]}, "run_times": {"this_property": ["Our DFT code, r²SCAN single point, 2 runs (14 atoms): 13 s (24 k-points) and 21 s (72 k-points) on 4 vCPUs (AMD EPYC).", "Our DFT code, r²SCAN single point with band energies (14 atoms, 24 k-points, bands at 34 k-points): 16 s on 16 vCPUs (AMD EPYC).", "Our DFT code, r²SCAN single point with band energies, 2 runs (14 atoms, 24 k-points): 19 s (bands at 11 k-points) and 19 s (bands at 8 k-points) on 4 vCPUs (AMD EPYC).", "Our DFT code, HSE06 single point with band energies (14 atoms, 36 k-points, bands at 1 k-point): 3.0 min on 16 vCPUs (AMD EPYC).", "Our DFT code, r²SCAN single point with band energies (14 atoms, 54 k-points, bands at 4 k-points): 16 s on 4 vCPUs (AMD EPYC).", "Our DFT code, r²SCAN DFPT Γ-point phonons, permittivity and Born charges with their ground state (14 atoms, 54 k-points, further k-points of its own for the field's response): 78 s on 16 vCPUs (AMD EPYC).", "pydefect, finite-size charge corrections, 21 runs: 2 to 3 s each on 4 vCPUs, summing to 46 s.", "Its runs, timed or not, include those on the perfect crystal, and any on an element, but not those behind its hull of competing phases."]}}